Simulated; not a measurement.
{"material": "Au(111) on PtSi(011) (MnP structure)", "family": "metal films on silicides and a germanide", "design": {"metal": "Au(111)", "substrate": "PtSi(011)"}, "interface": "Au(111) on PtSi(011) (MnP structure)", "metal_structure": "fcc", "model": "A clean film on a clean face, at 0 K. It is strained to a common cell with at least six of its atoms to a layer, and never to a smaller one or a multiple of that, even where the two lattices match, so it usually meets the face at many different sites. The work of adhesion is the work to part them, or twice the metal's surface energy if that is less. The contact angle follows from it by the Young–Dupré equation.", "method": "r²SCAN+rVV10 with PAW at 450 eV, in the DFT code. The learned potential PET-MAD searched for the face's reconstruction and the film's placing, and DFT relaxed the lowest that it found, with the ceramic's lower half held and the film's outer layers rigid. There is no dipole correction. Each material's crystal and surface energy, and an insulator's band edges, were calculated once beforehand, and aren't among this design's timed runs.", "check_against_measurements": {"summary": "No measurement of wetting was found for these crystals, so the values are unchecked. On insulating oxides and halides, the same method's changes were 0.73 J/m² off, against 0.84 for predicting none.", "properties": {}}, "work_of_adhesion_J_per_m2": 2.28, "work_to_part_J_per_m2": 2.28, "work_to_part_before_sides_relax_J_per_m2": 2.48, "work_to_part_by_PET_MAD_J_per_m2": 1.61, "given_back_as_sides_relax_J_per_m2": {"film": 0.17, "ceramic": 0.03}, "contact_angle_degrees": 30, "metal_surface_energy_J_per_m2": 1.22, "ceramic_surface_energy_mean_of_both_faces_J_per_m2": 1.5, "first_layer_above_highest_ceramic_atom_angstrom": 1.84, "first_layer_to_nearest_ceramic_atom": {"Au–Si": {"least_angstrom": 2.38, "mean_angstrom": 2.58, "film_atoms": 16, "film_atoms_near_the_least": 14, "near_means_within_angstrom": 0.35}, "Au–Pt": {"least_angstrom": 2.91, "mean_angstrom": 3.15, "film_atoms": 16, "film_atoms_near_the_least": 12, "near_means_within_angstrom": 0.35}}, "in_the_top_angstrom_of_a_cell_of_the_bare_face": "2 Si and 2 Pt", "area_angstrom2": 116.6, "film_principal_strains": [0.0365, -0.0339], "angle_as_laid_between_film_shortest_in_plane_bond_and_face_shortest_repeat_degrees": 0.0, "k_mesh": [5, 2, 1], "crystals": ["PtSi is indexed in Pnma, with a = 5.602 Å, b = 3.598 Å, c = 5.934 Å, as DFT relaxed it. It started from the Crystallography Open Database's entry 2106969, which PET-MAD relaxed first."], "structure_relaxed_by_PET_MAD": {"cell_angstrom": [[5.602, 0.0, 0.0], [0.0, 20.82, 0.0], [0.0, 0.0, 28.218]], "elements": ["Si", "Si", "Si", "Si", "Si", "Si", "Pt", "Pt", "Pt", "Pt", "Pt", "Pt", "Pt", "Pt", "Pt", "Pt", "Pt", "Pt", "Si", "Si", "Si", "Si", "Si", "Si", "Si", "Si", "Si", "Si", "Si", "Si", "Pt", "Pt", "Pt", "Pt", "Pt", "Pt", "Pt", "Pt", "Pt", "Pt", "Pt", "Pt", "Si", "Si", "Si", "Si", "Si", "Si", "Si", "Si", "Si", "Si", "Si", "Si", "Pt", "Pt", "Pt", "Pt", "Pt", "Pt", "Pt", "Pt", "Pt", "Pt", "Pt", "Pt", "Si", "Si", "Si", "Si", "Si", "Si", "Au", "Au", "Au", "Au", "Au", "Au", "Au", "Au", "Au", "Au", "Au", "Au", "Au", "Au", "Au", "Au", "Au", "Au", "Au", "Au", "Au", "Au", "Au", "Au", "Au", "Au", "Au", "Au", "Au", "Au", "Au", "Au", "Au", "Au", "Au", "Au", "Au", "Au", "Au", "Au", "Au", "Au", "Au", "Au", "Au", "Au", "Au", "Au", "Au", "Au", "Au", "Au", "Au", "Au", "Au", "Au", "Au", "Au", "Au", "Au", "Au", "Au", "Au", "Au"], "positions_angstrom": [[1.821, 2.981, 5.501], [1.821, 9.921, 5.501], [1.821, 16.861, 5.501], [0.982, 6.449, 5.5], [0.982, 13.389, 5.5], [0.982, 20.329, 5.5], [2.788, 5.042, 6.463], [2.788, 11.982, 6.463], [2.788, 18.921, 6.463], [0.016, 1.569, 6.464], [0.016, 8.509, 6.464], [0.016, 15.449, 6.464], [0.04, 4.416, 6.581], [0.04, 11.356, 6.581], [0.04, 18.296, 6.581], [2.764, 0.948, 6.579], [2.764, 7.888, 6.579], [2.764, 14.827, 6.579], [3.812, 2.991, 7.358], [3.812, 9.931, 7.358], [3.812, 16.871, 7.358], [4.593, 6.46, 7.358], [4.593, 13.4, 7.358], [4.593, 20.34, 7.358], [1.74, 4.65, 8.529], [1.74, 11.59, 8.529], [1.74, 18.53, 8.529], [1.061, 1.18, 8.53], [1.061, 8.12, 8.53], [1.061, 15.06, 8.53], [2.769, 6.689, 9.333], [2.769, 13.629, 9.333], [2.769, 20.568, 9.333], [0.032, 3.218, 9.333], [0.032, 10.158, 9.333], [0.032, 17.098, 9.333], [5.563, 6.122, 9.606], [5.569, 13.068, 9.612], [5.567, 20.015, 9.631], [2.834, 2.659, 9.614], [2.836, 9.605, 9.631], [2.84, 16.532, 9.606], [3.839, 4.695, 10.506], [3.842, 11.643, 10.518], [3.828, 18.579, 10.476], [4.56, 1.233, 10.519], [4.577, 8.169, 10.478], [4.563, 15.103, 10.508], [1.795, 6.403, 11.615], [1.839, 13.34, 11.652], [1.762, 20.284, 11.615], [0.966, 2.929, 11.652], [1.041, 9.876, 11.616], [1.011, 16.813, 11.615], [2.798, 1.516, 12.367], [2.858, 8.46, 12.383], [2.861, 15.425, 12.41], [5.547, 5.015, 12.408], [5.606, 11.927, 12.367], [5.547, 18.868, 12.386], [5.543, 0.888, 12.68], [5.615, 7.858, 12.598], [5.621, 14.787, 12.626], [2.786, 4.381, 12.628], [2.861, 11.301, 12.679], [2.795, 18.268, 12.595], [3.743, 6.482, 13.498], [3.797, 13.397, 13.523], [3.671, 20.335, 13.576], [4.61, 2.987, 13.521], [4.733, 9.929, 13.576], [4.677, 16.888, 13.505], [7.404, 21.411, 15.091], [5.762, 39.47, 15.343], [6.949, 26.481, 15.086], [5.766, 23.961, 15.62], [10.28, 21.3, 15.595], [8.49, 39.576, 15.469], [6.577, 31.82, 15.106], [5.477, 29.156, 15.47], [9.792, 26.607, 15.723], [8.522, 24.031, 15.402], [6.992, 36.902, 15.064], [5.464, 34.444, 15.415], [9.298, 31.705, 15.588], [8.204, 29.052, 15.332], [9.743, 37.019, 15.719], [8.22, 34.383, 15.613], [8.474, 22.309, 17.82], [7.025, 40.57, 17.817], [8.362, 27.582, 17.949], [7.081, 24.946, 17.902], [5.698, 22.316, 17.992], [9.825, 40.541, 17.941], [8.277, 32.726, 17.986], [6.945, 30.159, 17.813], [5.616, 27.55, 17.941], [9.858, 24.917, 17.988], [8.35, 37.962, 17.948], [6.896, 35.354, 17.899], [5.5, 32.716, 17.823], [9.747, 30.132, 17.938], [5.604, 37.985, 17.94], [9.72, 35.328, 17.99], [9.79, 23.254, 20.35], [8.389, 20.652, 20.35], [9.79, 28.459, 20.35], [8.389, 25.857, 20.35], [6.988, 23.254, 20.35], [5.588, 20.652, 20.35], [9.79, 33.664, 20.35], [8.389, 31.062, 20.35], [6.988, 28.459, 20.35], [5.588, 25.857, 20.35], [9.79, 38.869, 20.35], [8.389, 36.267, 20.35], [6.988, 33.664, 20.35], [5.588, 31.062, 20.35], [6.988, 38.869, 20.35], [5.588, 36.267, 20.35], [6.988, 21.519, 22.718], [5.588, 39.737, 22.718], [6.988, 26.724, 22.718], [5.588, 24.122, 22.718], [9.79, 21.519, 22.718], [8.389, 39.737, 22.718], [6.988, 31.929, 22.718], [5.588, 29.327, 22.718], [9.79, 26.724, 22.718], [8.389, 24.122, 22.718], [6.988, 37.134, 22.718], [5.588, 34.532, 22.718], [9.79, 31.929, 22.718], [8.389, 29.327, 22.718], [9.79, 37.134, 22.718], [8.389, 34.532, 22.718]]}, "structure_relaxed_by_DFT": {"cell_angstrom": [[5.602, 0.0, 0.0], [0.0, 20.82, 0.0], [0.0, 0.0, 28.218]], "elements": ["Si", "Si", "Si", "Si", "Si", "Si", "Pt", "Pt", "Pt", "Pt", "Pt", "Pt", "Pt", "Pt", "Pt", "Pt", "Pt", "Pt", "Si", "Si", "Si", "Si", "Si", "Si", "Si", "Si", "Si", "Si", "Si", "Si", "Pt", "Pt", "Pt", "Pt", "Pt", "Pt", "Pt", "Pt", "Pt", "Pt", "Pt", "Pt", "Si", "Si", "Si", "Si", "Si", "Si", "Si", "Si", "Si", "Si", "Si", "Si", "Pt", "Pt", "Pt", "Pt", "Pt", "Pt", "Pt", "Pt", "Pt", "Pt", "Pt", "Pt", "Si", "Si", "Si", "Si", "Si", "Si", "Au", "Au", "Au", "Au", "Au", "Au", "Au", "Au", "Au", "Au", "Au", "Au", "Au", "Au", "Au", "Au", "Au", "Au", "Au", "Au", "Au", "Au", "Au", "Au", "Au", "Au", "Au", "Au", "Au", "Au", "Au", "Au", "Au", "Au", "Au", "Au", "Au", "Au", "Au", "Au", "Au", "Au", "Au", "Au", "Au", "Au", "Au", "Au", "Au", "Au", "Au", "Au", "Au", "Au", "Au", "Au", "Au", "Au", "Au", "Au", "Au", "Au", "Au", "Au"], "positions_angstrom": [[1.821, 2.981, 5.501], [1.821, 9.921, 5.501], [1.821, 16.861, 5.501], [0.982, 6.449, 5.5], [0.982, 13.389, 5.5], [0.982, 20.329, 5.5], [2.788, 5.042, 6.463], [2.788, 11.982, 6.463], [2.788, 18.921, 6.463], [0.016, 1.569, 6.464], [0.016, 8.509, 6.464], [0.016, 15.449, 6.464], [0.04, 4.416, 6.581], [0.04, 11.356, 6.581], [0.04, 18.296, 6.581], [2.764, 0.948, 6.579], [2.764, 7.888, 6.579], [2.764, 14.827, 6.579], [3.812, 2.991, 7.358], [3.812, 9.931, 7.358], [3.812, 16.871, 7.358], [4.593, 6.46, 7.358], [4.593, 13.4, 7.358], [4.593, 20.34, 7.358], [1.74, 4.65, 8.529], [1.74, 11.59, 8.529], [1.74, 18.53, 8.529], [1.061, 1.18, 8.53], [1.061, 8.12, 8.53], [1.061, 15.06, 8.53], [2.769, 6.689, 9.333], [2.769, 13.629, 9.333], [2.769, 20.568, 9.333], [0.032, 3.218, 9.333], [0.032, 10.158, 9.333], [0.032, 17.098, 9.333], [5.562, 6.123, 9.598], [5.565, 13.066, 9.606], [5.565, 20.013, 9.622], [2.838, 2.656, 9.605], [2.838, 9.604, 9.62], [2.841, 16.533, 9.598], [3.846, 4.694, 10.493], [3.848, 11.642, 10.498], [3.836, 18.579, 10.466], [4.555, 1.232, 10.499], [4.568, 8.17, 10.467], [4.555, 15.104, 10.493], [1.79, 6.441, 11.606], [1.834, 13.376, 11.636], [1.778, 20.321, 11.605], [0.968, 2.966, 11.636], [1.022, 9.912, 11.606], [1.012, 16.851, 11.607], [2.805, 1.561, 12.376], [2.848, 8.505, 12.385], [2.856, 15.454, 12.423], [5.548, 5.044, 12.422], [5.598, 11.971, 12.381], [5.556, 18.914, 12.39], [5.564, 0.92, 12.637], [5.613, 7.882, 12.577], [5.63, 14.824, 12.596], [2.774, 4.418, 12.599], [2.84, 11.331, 12.635], [2.793, 18.292, 12.576], [3.735, 6.515, 13.467], [3.796, 13.421, 13.483], [3.696, 20.358, 13.532], [4.605, 3.012, 13.483], [4.704, 9.949, 13.532], [4.676, 16.921, 13.473], [7.488, 21.412, 15.042], [5.782, 39.361, 15.3], [6.971, 26.41, 15.077], [5.789, 23.873, 15.569], [10.383, 21.196, 15.56], [8.506, 39.563, 15.444], [6.502, 31.817, 15.059], [5.461, 29.15, 15.446], [9.849, 26.555, 15.66], [8.557, 24.019, 15.368], [6.973, 36.824, 15.074], [5.426, 34.424, 15.379], [9.206, 31.607, 15.552], [8.183, 28.95, 15.287], [9.694, 36.961, 15.653], [8.194, 34.291, 15.561], [8.476, 22.306, 17.727], [7.004, 40.585, 17.72], [8.375, 27.583, 17.848], [7.1, 24.961, 17.809], [5.7, 22.317, 17.93], [9.808, 40.525, 17.875], [8.274, 32.726, 17.923], [6.968, 30.174, 17.718], [5.627, 27.549, 17.871], [9.877, 24.9, 17.908], [8.338, 37.961, 17.874], [6.876, 35.368, 17.808], [5.498, 32.714, 17.736], [9.765, 30.118, 17.873], [5.59, 37.985, 17.842], [9.699, 35.311, 17.909], [9.788, 23.268, 20.216], [8.388, 20.666, 20.216], [9.788, 28.473, 20.216], [8.388, 25.871, 20.216], [6.987, 23.268, 20.216], [5.587, 20.666, 20.216], [9.788, 33.678, 20.216], [8.388, 31.076, 20.216], [6.987, 28.473, 20.216], [5.587, 25.871, 20.216], [9.788, 38.883, 20.216], [8.388, 36.281, 20.216], [6.987, 33.678, 20.216], [5.587, 31.076, 20.216], [6.987, 38.883, 20.216], [5.587, 36.281, 20.216], [6.987, 21.534, 22.583], [5.587, 39.751, 22.583], [6.987, 26.738, 22.583], [5.587, 24.136, 22.583], [9.788, 21.534, 22.583], [8.388, 39.751, 22.583], [6.987, 31.944, 22.583], [5.587, 29.341, 22.583], [9.788, 26.738, 22.583], [8.388, 24.136, 22.583], [6.987, 37.148, 22.583], [5.587, 34.546, 22.583], [9.788, 31.944, 22.583], [8.388, 29.341, 22.583], [9.788, 37.148, 22.583], [8.388, 34.546, 22.583]]}, "run_times": ["search of a film's placings with PET-MAD (136 atoms): 54 s on 16 vCPUs (AMD EPYC).", "r²SCAN+rVV10 relaxation of a slab, 5 runs (64 to 136 atoms): 81 to 618 s each on 16 vCPUs (AMD EPYC)."]}